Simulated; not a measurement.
{"formula": "PtC4O2N2H10Cl2", "space_group": "P-1", "property": "electric field gradients and quadrupole couplings", "method": {"name": "r²SCAN+rVV10", "program": "dft", "known_error": "In our tests on 74 crystals, 83 quadrupole couplings of various elements lay typically 10% from the measured ones, and within 25% four times in five, though small ones can be far off."}, "notes": ["The gradients are for atoms at rest. Vzz is the tensor's principal value of largest size. A coupling is the size of eQVzz/h, for the isotope's tabulated quadrupole moment Q (Stone, IAEA, INDC(NDS)-0833, 2021). A site's number counts its element's sites in the structure's order.", "Spin–orbit coupling is left out, which can move the gradients at and beside Pt. In our tests it moved some heavy elements' by next to nothing, and Bi's in Bi₂Se₃ by over half.", "Our tests had no ²H, and no ¹⁴N in a molecule. Where water or a CH₃, NH₃ or NH₄ group turns, a measured coupling is an average, and can be far smaller.", "The remaining notes are on the crystal's structure and ground state.", "In a crystal of molecules, the gap in r²SCAN+rVV10 was typically 35 to 45% narrower than by G₀W₀ in our tests.", "With spin–orbit coupling a gap in r²SCAN+rVV10 is usually too narrow, so it needn't be nearer the real one than the gap without."], "caution": "The crystal's structure or ground state is in some doubt; see the notes after the results.", "values": {"sites": {"N": {"Vzz_1e21_V_per_m2": 8.36, "asymmetry": 0.43, "isotope": "14N", "quadrupole_coupling_size_MHz": 4.13, "highest_NQR_line_MHz": 3.55}, "H1": {"Vzz_1e21_V_per_m2": 2.68, "asymmetry": 0.02, "isotope": "2H", "quadrupole_coupling_size_MHz": 0.185, "highest_NQR_line_MHz": 0.14}, "H2": {"Vzz_1e21_V_per_m2": 2.74, "asymmetry": 0.07, "isotope": "2H", "quadrupole_coupling_size_MHz": 0.189, "highest_NQR_line_MHz": 0.145}, "H3": {"Vzz_1e21_V_per_m2": 2.81, "asymmetry": 0.03, "isotope": "2H", "quadrupole_coupling_size_MHz": 0.194, "highest_NQR_line_MHz": 0.147}, "H4": {"Vzz_1e21_V_per_m2": 2.81, "asymmetry": 0.04, "isotope": "2H", "quadrupole_coupling_size_MHz": 0.194, "highest_NQR_line_MHz": 0.148}, "H5": {"Vzz_1e21_V_per_m2": 3.2, "asymmetry": 0.22, "isotope": "2H", "quadrupole_coupling_size_MHz": 0.221, "highest_NQR_line_MHz": 0.178}, "Pt": {"Vzz_1e21_V_per_m2": null}, "C1": {"Vzz_1e21_V_per_m2": 3.13, "asymmetry": 0.7}, "C2": {"Vzz_1e21_V_per_m2": 1.13, "asymmetry": 0.38}, "O": {"Vzz_1e21_V_per_m2": 21.7, "asymmetry": 0.73, "isotope": "17O", "quadrupole_coupling_size_MHz": 13.4, "highest_NQR_line_MHz": 3.71}, "Cl": {"Vzz_1e21_V_per_m2": 19.9, "asymmetry": 0.28, "Vzz_axis": "towards a neighbouring Pt", "isotope": "35Cl", "quadrupole_coupling_size_MHz": 39.3, "highest_NQR_line_MHz": 19.9}}}, "structure": {"cell": {"a": 3.906, "b": 6.787, "c": 8.593, "alpha": 76.7, "beta": 83.72, "gamma": 79.06}, "sites": [["N", "2i", 0.171, 0.8996, 0.8005], ["H", "2i", 0.0648, 0.7938, 0.5101], ["H", "2i", 0.0604, 0.3473, 0.1482], ["H", "2i", 0.1642, 0.5313, 0.6098], ["H", "2i", 0.4872, 0.6941, 0.5738], ["H", "2i", 0.4401, 0.1128, 0.7399], ["Pt", "1a", 0, 0, 0], ["C", "2i", 0.0987, 0.742, 0.7614], ["C", "2i", 0.2113, 0.6855, 0.6052], ["O", "2i", 0.3666, 0.0169, 0.6845], ["Cl", "2i", 0.3039, 0.706, 0.1523]], "relaxed_in": "r²SCAN+rVV10", "starting_structure": "a measured one from the Crystallography Open Database"}, "ground_state": {"method": "r²SCAN+rVV10", "program": "dft", "energy_above_hull_meV_per_atom": 352, "magnetic_order": "none"}, "notes_on_the_results": {"notes": ["In 10²¹ V/m², Vzz comes out as −9.32 (asymmetry 0.49) at Pt. That isn't given as a value, since it's what is left of large parts that cancel, on which our codes have disagreed.", "By Löwdin's projections, Cl's p orbital along the axis of Vzz holds 1.61 electrons, and the two across it 1.94 each on average. These counts move charge from anions to cations, so they compare only between sites with like neighbours, and to about 0.03 electron. In our tests such counts followed large changes of a gradient, but not always those of about 10%.", "The remaining notes are on the crystal's structure and ground state.", "Its volume ends 5% smaller and its cell's a ends 7% shorter than in the measured structure from which it began. The calculation leaves out thermal and zero-point expansion."]}, "run_times": {"this_property": ["r²SCAN+rVV10 single point with electric field gradients (21 atoms, 192 k-points): 10 s on 16 vCPUs (AMD EPYC).", "r²SCAN+rVV10 single point (21 atoms, 192 k-points): 14 s on 16 vCPUs (AMD EPYC).", "Together these used 6.4 vCPU-minutes."]}}